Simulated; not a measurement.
{"formula": "BaMoO4", "space_group": "I4_1/a", "property": "the optical frequencies, with the atoms that move in each", "method": {"name": "lattice dynamics at Γ, starting from the crystal as relaxed in rVV10", "program": "VASP 6.6.1", "run_in": "rVV10", "as_run": ["VASP calculated the vibrations at Γ from displacements in rVV10, for the relaxed crystal."], "in_general": "The harmonic frequencies at the zone centre of the primitive cell are calculated in the ground state's own method and magnetic order, for a metal or an insulator. They leave out the longitudinal shift, anharmonicity and the rest of the zone, so they can't show that a crystal is stable. Against 15 or more crystals' measurements, r²SCAN's and HSE06's highest frequency was typically 2 or 3% off, more if soft. Our DFT code gives the force constants, or VASP the forces on displaced atoms, from which our own scripts take them. The scripts impose the crystal's symmetry and the acoustic sum rule, and find the modes."}, "notes": ["VASP calculated the vibrations at Γ from displacements in rVV10, for the relaxed crystal."], "structure": {"origin_choice": 2, "cell": {"a": 5.631, "c": 12.801}, "sites": [["Ba", "4a", 0, 0.25, 0.125], ["Mo", "4b", 0, 0.25, 0.625], ["O", "16f", 0.1232, 0.0159, 0.7032]], "relaxed_in": "rVV10", "starting_structure": "a measured one from the Crystallography Open Database"}, "values": {"lowest_optical_vibration_at_Γ_in_cm⁻¹": 79, "highest_vibration_at_Γ_without_the_longitudinal_shift_in_cm⁻¹": 860}, "notes_on_the_results": {"notes": ["Optical vibrations at Γ in cm⁻¹, each with the element that has the largest share of its kinetic energy: 79 (52% Mo), 79 (×2, 65% Ba), 98 (×2, 70% O), 114 (×2, 38% Mo), 130 (53% Ba), 139 (72% Ba), 149 (×2, 47% O), 149 (100% O), 196 (×2, 80% O), 198 (100% O), 268 (86% O), 306 (×2, 83% O), 311 (100% O), 315 (100% O), 334 (92% O), 347 (×2, 89% O), 361 (97% O), 364 (100% O), 763 (×2, 78% O), 766 (81% O), 776 (×2, 78% O), 802 (78% O), 858 (100% O), 860 (100% O). In a polar crystal these are the transverse frequencies.", "Each element's frequency in cm⁻¹, if one of its atoms moved in every primitive cell, all in step, with the other atoms held, as a root mean square over sites and directions: Ba 104, Mo 385 and O 478. The root mean square of all the frequencies at Γ, with the three acoustic ones as zero, is 423 cm⁻¹."]}, "run_times": {"this_calculation": ["VASP, rVV10 forces in one displaced cell for Γ phonons, 10 runs (12 atoms, 4×4×4 k-mesh): 90 s to 2.9 min each on 16 vCPUs, summing to 23 min."]}}